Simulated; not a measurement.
{"formula": "Cu2Cd3Cl8", "space_group": "C2/m", "property": "band gap", "method": {"name": "HSE06, without phonons or spin–orbit coupling, but for the values that name the coupling", "program": "dft", "known_error": "In our tests on 80 compounds of Cu or Ag, HSE06 missed the measured gap by 0.35 eV on average, and was usually too narrow."}, "notes": ["Coordinates of k are in the reciprocal axes of the conventional cell.", "The remaining notes are on the crystal's structure and ground state.", "r²SCAN binds monovalent Cu in halides too weakly against divalent Cu and the metal, by 0.3 to 0.5 eV for each Cu atom in our tests against measurement. So it makes the real CuCl, CuBr and CuI unstable, and halides with less Cu too stable."], "structure": {"cell": {"a": 12.49, "b": 7.635, "c": 6.601, "beta": 110.73}, "sites": [["Cu", "4i", 0.3863, 0, 0.923], ["Cd", "2a", 0, 0, 0], ["Cd", "4h", 0, 0.2542, 0.5], ["Cl", "4i", 0.1248, 0, 0.7488], ["Cl", "4i", 0.3726, 0, 0.2542], ["Cl", "8j", 0.1251, 0.245, 0.2539]], "relaxed_in": "r²SCAN+rVV10", "starting_structure": "a calculated one from the Alexandria database"}, "values": {"band_gap_eV": 3.22, "gap_type": "indirect", "valence_top_at": "zone-boundary point k = (1, 0, 0)", "conduction_bottom_at": "Γ", "least_direct_gap_eV": 3.25, "least_direct_gap_at": "Γ", "band_gap_with_spin_orbit_eV": 3.18}, "ground_state": {"method": "r²SCAN+rVV10", "program": "dft", "energy_above_hull_meV_per_atom": 12, "band_gap_eV": 1.86, "magnetic_order": "none"}, "notes_on_the_results": {"notes": ["The gap with spin–orbit coupling is HSE06's, less the 0.04 eV that the coupling takes from the gap in r²SCAN on this structure."]}, "run_times": {"this_property": ["HSE06 single point with band energies (13 atoms, 36 k-points, bands at 4 k-points): 40 s on 16 vCPUs (Intel Xeon).", "r²SCAN single point, 2 runs (13 atoms): 18 s (32 k-points) and 44 s (144 k-points) on 4 vCPUs (Intel Xeon).", "r²SCAN single point with band energies (13 atoms, 32 k-points, bands at 75 k-points): 14 s on 16 vCPUs (Intel Xeon).", "r²SCAN single point with band energies (13 atoms, 32 k-points, bands at 10 k-points): 17 s on 4 vCPUs (Intel Xeon).", "r²SCAN+SOC single point with band energies (13 atoms, 32 k-points, with a search for the band edges over many further k-points): 15 s on 16 vCPUs (AMD EPYC).", "Together these used 24 vCPU-minutes.", "Of these, the runs added for a study of the band edges with spin–orbit coupling (methods run: r²SCAN, r²SCAN+SOC) used 13 vCPU-minutes.", "A calculation may also rest on runs that weren't added for it."]}}